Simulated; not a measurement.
{"formula": "Nd3NbO7", "space_group": "Pnma", "property": "effective masses", "method": {"name": "r²SCAN without spin–orbit coupling or phonons, as the bare bands' conductivity masses, averaged over each edge's carriers at 300 K", "program": "Our DFT code and BoltzTraP2 26.3.1", "known_error": "We have no test with 4f electrons in the core, and in our tests against HSE06 with spin–orbit coupling, r²SCAN's mean masses were 8% off for the electrons of 12 semiconductors and 13% off for the holes of nine, which were mostly too light."}, "notes": ["A carrier's mass is the harmonic mean over directions.", "The distance to the next band is the least at one k-point, among the states within 0.1 eV of the edge.", "Real 4f levels, which are left out, can lie within the gap, and then take the place of a band edge.", "The remaining notes are on the crystal's structure and ground state.", "Nd is calculated as trivalent, with its 4f electrons held in the core, so their moment and levels are left out. Its PAW file is pslibrary's, regenerated with an added f projector that was set by agreement with VASP.", "The gap in r²SCAN is usually too narrow, but the 4f levels that are left out, above all Pr's and Tb's, can really lie inside a wide gap, and make the real one narrower still."], "structure": {"cell": {"a": 7.61, "b": 10.947, "c": 7.678}, "sites": [["Nd", "4c", 0.0125, 0.25, 0.2069], ["Nd", "8d", 0.2497, 0.5246, 0.046], ["Nb", "4c", 0.0038, 0.25, 0.7468], ["O", "4c", 0.2465, 0.25, 0.671], ["O", "8d", 0.0365, 0.1275, 0.9474], ["O", "8d", 0.0435, 0.615, 0.4064], ["O", "8d", 0.2438, 0.6176, 0.7723]], "relaxed_in": "r²SCAN", "starting_structure": "a calculated one from the Materials Project"}, "values": {"electron_mass_mₑ": 2.7, "electron_masses_by_direction_mₑ": {"along a": 1.0, "along b": 10, "along c": 23}, "electron_density_of_states_mass_mₑ": 7.7, "effective_density_of_conduction_states_at_300_K_per_cm3": 5.4e+20, "conduction_bottom_at": "Γ", "distance_to_the_next_conduction_band_eV": 0.0, "hole_mass_mₑ": 2.5, "hole_masses_by_direction_mₑ": {"along c": 1.6, "along b": 2.2, "along a": 8.7}, "hole_density_of_states_mass_mₑ": 3.1, "effective_density_of_valence_states_at_300_K_per_cm3": 1.4e+20, "valence_top_at": "Γ", "distance_to_the_next_valence_band_eV": 0.0}, "ground_state": {"method": "r²SCAN", "program": "our DFT code", "energy_above_hull_meV_per_atom": 0, "magnetic_order_without_4f_moments": "none"}, "run_times": {"this_property": ["Our DFT code, r²SCAN single point with band energies, 6 runs (44 atoms, 3×3×3 k-mesh): from 22 s (bands at 31 k-points) to 1.8 min (bands at 320 k-points) on 16 vCPUs (AMD EPYC), summing to 6.0 min.", "BoltzTraP2, band interpolation and Boltzmann transport (44 atoms, 13 bands, 417 irreducible k-points): 16 s on 4 vCPUs (AMD EPYC).", "Together these used 97 vCPU-minutes."]}}